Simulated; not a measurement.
{"formula": "LuCoC2", "space_group": "Amm2", "property": "sound speeds, the Debye temperature, and rough estimates of the thermal conductivity", "method": {"name": "Christoffel's equation for sound, starting from the crystal as relaxed in optB88-vdW", "program": "VASP 6.6.1", "run_in": "optB88-vdW", "by_quantity": ["Debye temperature, longitudinal speed of sound, transverse speed of sound: optB88-vdW, from the elastic constants"], "in_general": "The elastic constants, from strained cells in the ground state's own method, give the speeds and the Debye temperature. Cahill's model gives the conductivity of a glass, and Slack's formula a rough one for the crystal, with no scattering calculated and the anharmonicity guessed from Poisson's ratio. In our test on 51 measured crystals, with r²SCAN's elastic constants, Slack's was typically off by a factor of 2.6, either way. The ground state's own program gives the stresses. Our own scripts fit the elastic constants to them, and apply the published formulas."}, "values": {"longitudinal_sound_speed_of_a_polycrystal_in_km/s": 5.76, "shear_sound_speed_of_a_polycrystal_in_km/s": 3.26, "Debye_mean_of_the_sound_speeds_in_km/s": 3.59, "highest_sound_speed_in_any_direction_in_km/s": 6.77, "lowest_sound_speed_in_any_direction_in_km/s": 3.0, "acoustic_impedance_of_a_polycrystal_in_MRayl": 54.0, "Debye_temperature_from_the_elastic_constants_in_K": 474, "least_lattice_thermal_conductivity_at_300_K_by_Cahill's_model_in_W/(m_K)": 1.15, "lattice_thermal_conductivity_at_300_K_by_Slack's_formula_in_W/(m_K)": null}, "structure": {"cell": {"a": 3.435, "b": 4.47, "c": 5.958}, "sites": [["Lu", "2a", 0, 0, 0], ["Co", "2b", 0.5, 0, 0.3814], ["C", "4e", 0.5, 0.1539, 0.6923]], "relaxed_in": "optB88-vdW", "starting_structure": "a calculated one from the Materials Project"}, "notes_on_the_results": {"notes": ["Sound, from the elastic constants by VASP's optB88-vdW: in a polycrystal 5.76 km/s lengthwise and 3.26 in shear, from a bulk modulus of 178 GPa, a shear modulus of 99.5 GPa and a density of 9.36 g/cm³. Its acoustic impedance is 54.0 MRayl.", "The three waves' speeds in km/s are 4.91, 3.01 and 3.01 along a; 6.69, 3.79 and 3.01 along b; 6.05, 3.79 and 3.01 along c. Over all directions they range from 3.00 to 6.77.", "Debye temperature: 474 K, from a mean speed of 3.59 km/s, which is over the single crystal's directions and weights the slowest waves most.", "Cahill's model gives 1.15 W/(m K) at 300 K for the conductivity that its lattice would have as a glass, which is roughly the least that it could have.", "In optB88-vdW it is a metal, whose electrons carry and scatter heat, so Slack's estimate is left out."]}, "run_times": {"this_calculation": ["The learned potential PET-OMat, finite-difference Hessian to precondition DFT's relaxation, 6 runs (4 atoms): 8 s each on 4 vCPUs (Intel Xeon), summing to 48 s.", "VASP, optB88-vdW relaxation in a fixed cell for the elastic constants, 6 runs (4 atoms, 8,400 k-points): from 37 min (3 steps) to 72 min (4 steps) on 16 vCPUs (AMD EPYC), summing to 5.6 h.", "Together these used 89 vCPU-hours."]}}